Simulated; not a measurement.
{"formula": "Au3Se5", "space_group": "P1", "property": "Mössbauer parameters", "of": {"nucleus": "197Au"}, "method": {"name": "r²SCAN+rVV10", "program": "dft", "known_error": "Those of linear gold(I) were 11 to 38% too small, and those of square-planar gold(III) up to 1.9 mm/s off, most of all where the measured one is near zero."}, "notes": ["Spin–orbit coupling is left out, which can move the gradients at and beside Au. In our tests it moved some heavy elements' by next to nothing, and Bi's in Bi₂Se₃ by over half."], "caution": "The crystal's structure or ground state is in some doubt; see the notes after the results.", "values": {"sites": {"Au1": {"isomer_shift_mm_per_s": null, "quadrupole_splitting_mm_per_s": 2.43, "Vzz_1e21_V_per_m2": 21.7, "asymmetry": 0.57, "Vzz_axis": "at 88° to its shortest bond (to Se)"}, "Au2": {"isomer_shift_mm_per_s": null, "quadrupole_splitting_mm_per_s": 2.47, "Vzz_1e21_V_per_m2": 21.7, "asymmetry": 0.66, "Vzz_axis": "at 90° to its shortest bond (to Se)"}, "Au3": {"isomer_shift_mm_per_s": null, "quadrupole_splitting_mm_per_s": -3.98, "Vzz_1e21_V_per_m2": -36.3, "asymmetry": 0.46, "Vzz_axis": "towards a neighbouring Se"}, "Au4": {"isomer_shift_mm_per_s": null, "quadrupole_splitting_mm_per_s": 3.72, "Vzz_1e21_V_per_m2": 33.6, "asymmetry": 0.52, "Vzz_axis": "at 89° to its shortest bond (to Se)"}, "Au5": {"isomer_shift_mm_per_s": null, "quadrupole_splitting_mm_per_s": 1.86, "Vzz_1e21_V_per_m2": 17.4, "asymmetry": 0.21, "Vzz_axis": "at 87° to its shortest bond (to Se)"}, "Au6": {"isomer_shift_mm_per_s": null, "quadrupole_splitting_mm_per_s": 2.69, "Vzz_1e21_V_per_m2": 23.3, "asymmetry": 0.74, "Vzz_axis": "at 78° to its shortest bond (to Se)"}}}, "structure": {"cell": {"a": 6.465, "b": 7.498, "c": 9.003, "alpha": 77.94, "beta": 80.15, "gamma": 72.1}, "sites": [["Au", "1a", 0, 0, 0], ["Au", "1a", 0.005, 0.5016, 1.003], ["Au", "1a", 0.4512, 0.2067, 0.7273], ["Au", "1a", 0.7928, 0.3488, 0.7398], ["Au", "1a", 0.6776, 0.7802, 0.3184], ["Au", "1a", 0.9017, 0.881, 0.591], ["Se", "1a", 0.0872, 0.5322, 0.6009], ["Se", "1a", 0.0687, 0.5778, 0.3359], ["Se", "1a", 0.2714, 0.6919, -0.0412], ["Se", "1a", 0.2687, 0.1799, 0.9859], ["Se", "1a", 0.2309, -0.0077, 0.5903], ["Se", "1a", 0.3184, 0.0368, 0.3202], ["Se", "1a", 0.7242, 0.2278, 0.5062], ["Se", "1a", 0.585, 0.7344, 0.6033], ["Se", "1a", 0.7308, 0.8136, 0.0339], ["Se", "1a", 0.7328, 0.319, 0.0274]], "relaxed_in": "r²SCAN+rVV10", "starting_structure": "a calculated one from the Alexandria database"}, "ground_state": {"method": "r²SCAN+rVV10", "program": "dft", "energy_above_hull_meV_per_atom": 104, "magnetic_order": "none"}, "notes_on_the_results": {"notes": ["The parameters are for atoms at rest. Velocities are for the γ ray of 77.3 keV. The splitting has the sign of eQVzz, for the ground level's tabulated quadrupole moment Q of +547 mb (Stone, IAEA, INDC(NDS)-0833, 2021). A site's number counts its element's sites in the structure's order.", "At Au1 the isomer shift comes out as +2.15 mm/s.", "At Au2 the isomer shift comes out as +2.14 mm/s.", "At Au3 the isomer shift comes out as +1.89 mm/s.", "At Au4 the isomer shift comes out as +0.01 mm/s.", "At Au5 the isomer shift comes out as +1.54 mm/s.", "At Au6 the isomer shift comes out as +1.30 mm/s.", "By Löwdin's projections in the DFT code, Au3's d orbitals hold 9.65 electrons, and dxy + dx²−y² − (dxz + dyz)/2 − dz² is +0.20, with z along the axis of Vzz; Au4's d orbitals hold 9.69 electrons, and dxy + dx²−y² − (dxz + dyz)/2 − dz² is −0.05, with z along the axis of Vzz; Au6's d orbitals hold 9.53 electrons, and dxy + dx²−y² − (dxz + dyz)/2 − dz² is −0.30, with z along the axis of Vzz. These counts move charge from anions to cations, so they compare only between sites with like neighbours, and to about 0.03 electron. A positive imbalance makes Vzz more positive, but uneven p orbitals, which aren't counted, often outweigh it.", "The isomer shift is against a source in Pt, from the density at the nucleus by a straight line that is fitted to the measured shifts of 12 sites. It misses those by nearly a fifth of their range, so the shift isn't given as a value.", "The remaining notes are on the crystal's structure and ground state.", "The crystal's relaxation moved far from the starting structure.", "The ground state's bands, in r²SCAN+rVV10, touch or overlap only slightly, and that functional can close a real gap."]}, "run_times": {"this_property": ["r²SCAN+rVV10 single point with electric field gradients (16 atoms, 486 k-points): 2.2 min on 16 vCPUs (Intel Xeon).", "r²SCAN+rVV10 single point with electric field gradients on a coarser k-mesh as a check (16 atoms, 240 k-points): 68 s on 16 vCPUs (Intel Xeon).", "r²SCAN+rVV10 single point (16 atoms, 240 k-points): 2.4 min on 16 vCPUs (Intel Xeon).", "Together these used 90 vCPU-minutes."]}}